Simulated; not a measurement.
{"guest": "O", "face": "tetragonal WSi₂(112)", "about": "O in place of Si, from the face inwards. That bears on whether it gathers at the face of a growing film of WSi2, or is buried in it. The face was cut from the crystal with a = 3.23, c = 7.86 Å, with Si outermost. Its outer atoms shift off their symmetric places, in patterns that lie within 0.02 eV a cell of one another.", "method": "Plane-wave PAW DFT in VASP 6.6.1, with its usual datasets at 450 eV. rev-vdW-DF2 made the structures, from the proposals of the learned potential PET-MAD. RPBE, BEEF-vdW and r²SCAN+rVV10 are single points on those, with all lengths scaled to each one's own lattice. The face is an ideal one, in a small cell with no other defect, and energies are electronic unless they say otherwise. The slab is W20Si48, 10.4 Å thick with its lowest 20 atoms held, in a cell of 0.83 nm² by 24 Å. Its k-mesh is 3×2 shifted for structures and 4×4 shifted for energies, which are extrapolated from a Gaussian smearing of 0.2 eV, and have a dipole correction. The slab's runs have no spin, and each state was tested for a magnet from one start in rev-vdW-DF2. Against rev-vdW-DF2's, lengths are +0.5% in RPBE, +0.0% in BEEF-vdW, -0.6% in r²SCAN+rVV10. The guest is counted from H2O less H2, in the gas, and the atom that it replaces from solid Si, which needn't be in equilibrium with this compound.", "search": "One Si atom was replaced in each of 4 of its planes. At each site, PET-MAD relaxed 32 starts up to 1.5 Å off the site, and DFT the lowest one or two that stayed within 2.4 Å of it and left the other atoms on theirs. Any structure in which whole planes of the film had slid was set aside, even if lower, since these values are for the unfaulted film. The guest may be lower between the atoms, on top of the face, or where a neighbour has filled the site, none of which is sought here, and nor is any barrier.", "known_errors": ["Our check against measurements, mostly quoted ones, had only lone atoms in pure metals, with no halogen and only two on a lattice site. It added the interstitials' zero-point energies. For the deepest H's energy against the enthalpy of solution in the bulk, in 14 cases (H), rev-vdW-DF2 was off by a mean 0.11 eV (24% of their mean size), and by 21% in the changes between them, which met our mark. The first figure is 42% in RPBE, 52% in BEEF-vdW and 23% in r²SCAN+rVV10. For the face's state against the deepest, beside the enthalpy of segregation, in 15 cases (C, S, Si and H), rev-vdW-DF2 was off by a mean 0.29 eV (23% of their mean size), and by 56% in the changes between them, which missed our mark. The first figure is 25% in RPBE, 25% in BEEF-vdW and 30% in r²SCAN+rVV10. Those on a lattice site were off by 0.70 eV (50%) and 0.75 eV (79%), against measurements that we had marked beforehand as weak.", "In random samples, the differences between a case's states and tops moved by a mean 0.01 eV (1% of their mean size) and at most 0.10 eV, in 174 cases, with two more k-points each way in rev-vdW-DF2. Lone atoms' formation energies then moved by a mean 0.01 eV (1% of their mean size) and at most 0.14 eV, in 171 cases. The Bader charges' grid wasn't tested.", "Our DFT code, a second code with its own datasets, differed on the energies between states and tops by a mean 0.02 eV (1% of their mean size) and at most 0.14 eV, in 122 cases, and in r²SCAN+rVV10 by a mean 0.02 eV (1% of their mean size) and at most 0.15 eV, in 122 cases. It didn't repeat the formation energies.", "On lattice sites, a larger slab moved those differences in rev-vdW-DF2 by a mean 0.11 eV (13% of their mean size) and at most 0.53 eV, in 18 cases, and the formation energies by a mean 0.09 eV (5% of their mean size) and at most 0.59 eV, in 20 cases.", "Between the atoms, a larger slab moved those differences in rev-vdW-DF2 by a mean 0.08 eV (4% of their mean size) and at most 0.37 eV, in 9 cases, and the formation energies by a mean 0.05 eV (4% of their mean size) and at most 0.20 eV, in 9 cases.", "With three times the starts, on the same potential, 1 of 119 states and 1 of 15 tops were new or over 0.05 eV lower."], "sites": [{"site_under_the_outermost_atoms_Å": 0.0, "the_guest_lies": "beside or over the vacancy, rather than in it", "formation_energy_eV": {"rev-vdW-DF2": -0.07, "RPBE": 0.18, "BEEF-vdW": -0.05, "r²SCAN+rVV10": -0.04, "range": "0.25 eV, of values near zero", "signs": "differ"}, "energy_over_that_at_4.4_Å_eV": {"rev-vdW-DF2": -3.37, "RPBE": -3.61, "BEEF-vdW": -3.64, "r²SCAN+rVV10": -3.6, "range": "0.27 eV, 8% of their mean size", "signs": "agree"}, "in_rev-vdW-DF2": {"move_off_the_site_Å": 1.91, "height_over_the_clean_face's_outermost_atoms_Å": 0.31, "nearest_neighbours_Å": {"Si": [1.65], "W": [2.03]}, "bader_charge_e": -1.33, "largest_move_of_a_film_atom_Å": 0.31, "it_and_its_neighbours_Å": "O 0.00 0.00 0.31; Si 1.37 -0.43 -0.49; W -1.12 0.82 -1.17"}}, {"site_under_the_outermost_atoms_Å": 0.5, "the_guest_lies": "beside or over the vacancy, rather than in it", "formation_energy_eV": {"rev-vdW-DF2": 0.01, "RPBE": 0.3, "BEEF-vdW": 0.03, "r²SCAN+rVV10": 0.02, "range": "0.29 eV, of values near zero", "signs": "too near zero to tell"}, "energy_over_that_at_4.4_Å_eV": {"rev-vdW-DF2": -3.29, "RPBE": -3.49, "BEEF-vdW": -3.55, "r²SCAN+rVV10": -3.53, "range": "0.26 eV, 8% of their mean size", "signs": "agree"}, "in_rev-vdW-DF2": {"move_off_the_site_Å": 1.67, "height_over_the_clean_face's_outermost_atoms_Å": 0.37, "nearest_neighbours_Å": {"Si": [1.65], "W": [2.11]}, "bader_charge_e": -1.34, "largest_move_of_a_film_atom_Å": 0.29, "it_and_its_neighbours_Å": "O 0.00 0.00 0.37; Si -1.04 -1.23 0.03; W -0.89 1.12 -1.18"}}, {"site_under_the_outermost_atoms_Å": 2.5, "the_guest_lies": "in the site", "formation_energy_eV": {"rev-vdW-DF2": 2.95, "RPBE": 3.53, "BEEF-vdW": 3.28, "r²SCAN+rVV10": 3.34, "range": "0.58 eV, 18% of their mean size", "signs": "agree"}, "energy_over_that_at_4.4_Å_eV": {"rev-vdW-DF2": -0.35, "RPBE": -0.26, "BEEF-vdW": -0.3, "r²SCAN+rVV10": -0.21, "range": "0.14 eV, 50% of their mean size", "signs": "agree"}, "in_rev-vdW-DF2": {"move_off_the_site_Å": 0.46, "height_over_the_clean_face's_outermost_atoms_Å": -2.96, "nearest_neighbours_Å": {"W": [2.07, 2.35, 2.46], "Si": [2.4, 2.52]}, "bader_charge_e": -1.04, "largest_move_of_a_film_atom_Å": 0.43, "it_and_its_neighbours_Å": "O 0.00 0.00 -2.96; W 0.04 -0.10 -5.03; W -2.12 0.99 -3.13; Si 0.05 2.27 -3.74; W 2.24 1.00 -3.13; Si 0.05 -2.40 -3.75"}}, {"site_under_the_outermost_atoms_Å": 4.4, "the_guest_lies": "beside or over the vacancy, rather than in it", "formation_energy_eV": {"rev-vdW-DF2": 3.31, "RPBE": 3.78, "BEEF-vdW": 3.58, "r²SCAN+rVV10": 3.55, "range": "0.47 eV, 13% of their mean size", "signs": "agree"}, "in_rev-vdW-DF2": {"move_off_the_site_Å": 1.67, "height_over_the_clean_face's_outermost_atoms_Å": -2.74, "nearest_neighbours_Å": {"Si": [1.71], "W": [2.21]}, "bader_charge_e": -1.38, "largest_move_of_a_film_atom_Å": 0.58, "it_and_its_neighbours_Å": "O 0.00 0.00 -2.74; Si -0.03 -0.11 -1.03; W -0.02 2.17 -3.17"}}], "doubts": ["Some of these results are doubtful; see the notes after them."], "notes_on_the_results": {"doubts": ["The state at 2.5 Å isn't the lowest that was found. A structure with one of the film's atoms moved by over 1.5 Å lies 2.66 eV lower, in rev-vdW-DF2 on the structures' mesh, and such structures weren't sought for themselves."]}, "run_times": ["rev-vdW-DF2 single points on a crystal at several volumes in VASP, 2 runs (2 to 3 atoms): 327 to 395 s each on 16 vCPUs (AMD EPYC, Intel Xeon).", "RPBE single points on a crystal at several volumes in VASP, 2 runs (2 to 3 atoms): 23 to 76 s each on 16 vCPUs (AMD EPYC, Intel Xeon).", "BEEF-vdW single points on a crystal at several volumes in VASP, 2 runs (2 to 3 atoms): 395 to 552 s each on 16 vCPUs (AMD EPYC).", "r²SCAN+rVV10 single points on a crystal at several volumes in VASP, 2 runs (2 to 3 atoms): 250 to 367 s each on 16 vCPUs (AMD EPYC).", "a search with the learned potential PET-MAD, 5 runs (68 atoms): 58 to 108 s each on 16 vCPUs (AMD EPYC, Intel Xeon).", "rev-vdW-DF2 relaxation of a slab in VASP, with the learned potential PET-MAD choosing the steps, 10 runs (68 atoms): 608 to 2,137 s each on 16 vCPUs (AMD EPYC, Intel Xeon).", "rev-vdW-DF2 single point on a slab in VASP, with Bader's charges by critic2, 6 runs (68 atoms): 490 to 888 s each on 16 vCPUs (AMD EPYC).", "RPBE, BEEF-vdW and r²SCAN+rVV10 single points on a slab in VASP, 5 runs (68 atoms): 2,504 to 4,951 s each on 16 vCPUs (AMD EPYC).", "rev-vdW-DF2 test for spin in VASP, 5 runs (68 atoms): 1,015 to 7,476 s each on 16 vCPUs (AMD EPYC).", "rev-vdW-DF2 relaxation of a molecule, and its single points in four functionals, in VASP, 2 runs (2 to 3 atoms): 132 to 209 s each on 16 vCPUs (AMD EPYC)."]}